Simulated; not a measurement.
{"property": "migration barrier, by several methods", "host": "GaN", "host_structure": "wurtzite", "defect": "interstitial Ge", "charge": 2, "unpaired_electrons": 0, "definition": "The highest point of the lowest path that was found on which the guest can travel without end in at least one direction, counted from the defect's lowest form (a form is a relaxed local minimum), at a fixed charge and spin. As for diffusion in equilibrium, the path needn't pass through that form, though a guest that starts there has to get out of it first. The guest may take a host atom's site while that atom stays beside it (within 3.3 Å for the lowest form, unless the path has a lower one, and about 4.7 Å on the way, or 0.3 Å more in the larger cell). It leaves out the energy to form the defect, and any trapping at others. That path is r²SCAN's, for travel within the (0 0 1) plane. A rough first look in r²SCAN tried the charges +4, +2 and 0. This one was taken as the lowest of those over part of the gap. It needn't be the stable one at a given Fermi level.", "in_every_method": "The structures are r²SCAN's, in fixed supercells on the host's r²SCAN lattice, and the other methods' values are at those. A method shares the doubts of those that it builds on. There is no zero-point, thermal or spin–orbit term, and the two functionals have no added dispersion term. The values are for supercells with no spin polarisation, and a state with opposite moments on two parts of the defect can be lower. A charged cell has a uniform background, and no correction, which would nearly cancel in a barrier.", "check_against_measurements": "Only the two functionals were set against measurements of anything like this defect. The search can miss a lower form or path, which no later method would mend, and a measured barrier can include trapping or be along a harder direction.", "methods": [{"method": "r²SCAN", "program": "dft", "how": "Plane-wave PAW DFT, on the host's r²SCAN lattice, with the supercell fixed and all atoms free. Forms were relaxed from many starts and joined by climbing-image elastic bands, in r²SCAN at 420 eV, in 96 sites with one mean-value k-point. The search then went on from its low forms and hops in 300 sites with one mean-value k-point. In all it took 87 relaxations and 72 bands in r²SCAN. r²SCAN's barrier is from single points on the deciding structures, at 520 eV with 2×2×2 k-points. Those runs were made earlier, and aren't among the times below.", "known_error": "It missed 10 loosely measured barriers of interstitials, most in nitrides, by 0.43 eV on average (at worst 1.15 too low).", "barrier_eV": 0.75}, {"method": "HSE06", "program": "dft", "how": "r²SCAN's value, plus the change from r²SCAN to HSE06 in self-consistent single points, in 96 sites at 520 eV with one mean-value k-point.", "known_error": "With its own structures it did about as well as r²SCAN on those.", "barrier_eV": 0.85}, {"method": "RPA+ on r²SCAN's orbitals", "program": "dft", "how": "r²SCAN's value, plus the change from r²SCAN to exact exchange with random-phase correlation and a local short-range correction, evaluated once on r²SCAN's orbitals. That is for the whole cell of 96 sites at 500 eV, without the cores' correlation, at the one k-point (½, ½, 0).", "known_error": "It wasn't checked on this sort of defect, and was no nearer than r²SCAN to other guests' measured barriers. Another k-point moved its change by up to 0.24 eV in a test with a small gap, and by 0.03 or less in four others.", "barrier_eV": 0.79, "each_run_with_its_scf": ["31.8 minutes on 32 vCPUs, with 30 GiB", "30.7 minutes on 32 vCPUs, with 30 GiB"]}, {"method": "RPA+ on HSE06's orbitals", "program": "dft", "how": "HSE06's value, plus the change from HSE06 to exact exchange with random-phase correlation and a local short-range correction, evaluated once on HSE06's orbitals. That is for the whole cell of 96 sites at 500 eV, without the cores' correlation, at the one k-point (½, ½, 0).", "known_error": "It wasn't checked on this sort of defect, and was no nearer than r²SCAN to other guests' measured barriers. Other k-points moved its change by up to 0.05 eV in five hops in Si and Ge.", "barrier_eV": 0.81, "each_run_with_its_scf": ["36.2 minutes on 32 vCPUs, with 38 GiB", "37.8 minutes on 32 vCPUs, with 38 GiB"]}, {"method": "CCSD(T) embedded in RPA+", "program": "dft", "how": "The value in RPA+ on HSE06's orbitals, plus the change when coupled cluster with singles, doubles and perturbative triples replaces it for 54 electrons on and around 1 Ge, 1 Ga and 4 N, in the same cell and at the same k-point. It keeps about 8 to 11 virtual natural orbitals for each occupied one, with an MP2 correction for more. The rest of the crystal stays in RPA+.", "known_error": "It wasn't checked on this sort of defect, and was no nearer than r²SCAN to other guests' measured barriers. A larger region or more virtual orbitals moved it by up to 0.03 eV in five simple closed-shell hops.", "barrier_eV": 0.86, "each_run_with_its_scf_and_rpa": ["78.9 minutes on 32 vCPUs, with 40 GiB", "90.7 minutes on 32 vCPUs, with 40 GiB"]}], "warnings_in_those_runs": {"correlation_precision": "With these settings, the correlated method runs partly below double precision."}, "structures": {"about": "r²SCAN's places in the smaller cell, in Å, of the atoms near the change, at the minimum and then at the saddle, where like atoms are paired by nearness. The saddle needn't lie beside the minimum, so the arrows needn't show a single hop, and an atom's periodic image may be nearer to the guest than the place that is shown. A star marks CCSD(T)'s region.", "unit_cell_ang": [[3.183, 0.0, 0.0], [-1.591, 2.757, 0.0], [0.0, 0.0, 5.183]], "supercell_ang": [[0.0, 0.0, -10.367], [9.549, -5.513, 0.0], [-9.549, -5.513, 0.0]], "atoms": ["Ge* 0.00 0.00 0.00 → -0.82 0.01 -0.61", "Ga* -1.23 -0.71 -1.92 → -1.10 -1.45 -2.30", "N* -1.20 -0.70 1.21 → -1.32 -0.57 1.05", "N* 0.40 -1.75 -2.06 → 0.69 -1.98 -2.21", "N* -2.86 -1.66 -1.94 → -2.92 -1.76 -2.01", "N* -1.31 1.22 -2.06 → -1.31 1.39 -1.81", "N 0.28 1.93 0.71 → 0.28 1.99 0.70", "N 1.81 -0.73 0.71 → 1.88 -0.74 0.68", "N -1.26 -0.73 -4.43 → -1.22 -0.79 -4.29", "Ga -1.44 1.25 1.62 → -1.34 1.30 1.61", "Ga 0.37 -1.88 1.62 → 0.34 -1.66 1.42", "Ga 0.39 -1.72 -4.00 → 0.60 -1.80 -4.12", "Ga 1.97 -0.76 -1.41 → 1.93 -0.78 -1.30", "Ga 0.33 2.09 -1.42 → 0.42 2.19 -1.28", "Ga -2.92 -1.69 -3.92 → -3.01 -1.73 -3.99", "Ga 2.01 1.16 1.42 → 1.91 1.11 1.33", "Ga -1.29 1.20 -4.00 → -1.26 1.15 -3.80", "Ga 0.33 -3.51 -1.28 → 0.43 -3.63 -1.26", "Ga -2.84 -3.48 -1.26 → -2.88 -3.55 -1.24", "N 1.94 1.12 -1.92 → 1.91 1.10 -1.89", "N -1.27 -4.41 -1.89 → -1.25 -4.38 -1.90", "Ga -2.87 2.04 -1.28 → -2.94 2.16 -1.19", "N -2.89 2.04 0.70 → -2.88 2.08 0.76", "Ga -4.43 -0.72 -1.26 → -4.41 -0.72 -1.25"]}, "run_times": ["r²SCAN single point, in the DFT code, 2 runs (97 atoms): 9 to 10 s each on 16 vCPUs (AMD EPYC).", "HSE06 single point, in the DFT code, 2 runs (97 atoms): 49 to 50 s each on 16 vCPUs (AMD EPYC).", "RPA+ single point on r²SCAN's orbitals, in the DFT code, 2 runs (97 atoms): 1,843 to 1,910 s each on 32 vCPUs (AMD EPYC).", "RPA+ single point on HSE06's orbitals, in the DFT code, 2 runs (97 atoms): 2,176 to 2,271 s each on 32 vCPUs (AMD EPYC).", "CCSD(T) within RPA+ single point on HSE06's orbitals, in the DFT code, 2 runs (97 atoms): 4,735 to 5,441 s each on 32 vCPUs (AMD EPYC)."]}